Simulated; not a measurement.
{"formula": "Y3NiAl3", "space_group": "C2/m", "property": "electric field gradients and quadrupole couplings", "method": {"name": "r²SCAN", "program": "our DFT code", "known_error": "In our tests on 74 crystals, none a known magnet or with a U, 83 quadrupole couplings lay typically 10% from the measured ones, but small ones can be far off, and in four salts with nearly degenerate d orbitals Fe's Mössbauer splittings were mostly 1.6 to 3 times too large."}, "notes": ["The gradients are for atoms at rest. Vzz is the tensor's principal value of largest size. A coupling is the size of eQVzz/h, for the isotope's tabulated quadrupole moment Q (Stone, IAEA, INDC(NDS)-0833, 2021). A site's number counts its element's sites in the structure's order.", "The gradient at Ni is less sure than the known error says. In our repeats of gradients over 0.3 × 10²¹ V/m² that passed our other checks, our DFT code's and VASP's sizes differed by over a quarter at 17 of 48 sites of Ni and 12 of 44 of Ir, against 4% of all others.", "The gradients are those of the magnetic state, whose order, uneven filling of the orbitals or slight distortion can give a site a gradient or an asymmetry that the structure's symmetry forbids. Where it makes a site's atoms differ, the largest is given. An NQR line leaves out the hyperfine field of that order, which would split it."], "caution": "Some of these results are doubtful; see the notes after them.", "values": {"sites": {"Y1": {"Vzz_1e21_V_per_m2": 6.51, "asymmetry": 0.51}, "Y2": {"Vzz_1e21_V_per_m2": 2.94, "asymmetry": 0.17}, "Y3": {"Vzz_1e21_V_per_m2": 2.33, "asymmetry": 0.5}, "Ni": {"Vzz_1e21_V_per_m2": 1.6, "asymmetry": 0.44, "isotope": "61Ni", "quadrupole_coupling_size_MHz": 6.28, "highest_NQR_line_MHz": 3.24}, "Al1": {"Vzz_1e21_V_per_m2": -1.86, "asymmetry": 0.91, "Vzz_axis": "at 56° to its shortest bond (to Ni)", "isotope": "27Al", "quadrupole_coupling_size_MHz": 6.58, "highest_NQR_line_MHz": 1.77}, "Al2": {"Vzz_1e21_V_per_m2": 2.03, "asymmetry": 0.52, "Vzz_axis": "along b", "isotope": "27Al", "quadrupole_coupling_size_MHz": 7.19, "highest_NQR_line_MHz": 2.06}, "Al3": {"Vzz_1e21_V_per_m2": 2.2, "asymmetry": 0.74, "Vzz_axis": "along b", "isotope": "27Al", "quadrupole_coupling_size_MHz": 7.79, "highest_NQR_line_MHz": 2.15}}}, "structure": {"cell": {"a": 11.326, "b": 3.839, "c": 15.035, "beta": 107.44}, "sites": [["Y", "4i", 0.0182, 0, 0.3879], ["Y", "4i", 0.1211, 0, 0.9215], ["Y", "4i", 0.2437, 0, 0.2406], ["Ni", "4i", 0.2863, 0, 0.6228], ["Al", "4i", 0.3151, 0, 0.4619], ["Al", "4i", 0.4004, 0, 0.9226], ["Al", "4i", 0.4734, 0, 0.7676]], "relaxed_in": "r²SCAN", "starting_structure": "a calculated one from the Alexandria database"}, "ground_state": {"method": "r²SCAN", "program": "our DFT code", "energy_above_hull_meV_per_atom": 46, "magnetic_order": "antiferromagnetic", "kind_of_order_is_decided_in_this_method": false}, "notes_on_the_results": {"notes": ["By Löwdin's projections, Al1's p orbital along the axis of Vzz holds 0.91 electrons, and the two across it 0.79 each on average; Al2's p orbital along the axis of Vzz holds 0.78 electrons, and the two across it 0.85 each on average; Al3's p orbital along the axis of Vzz holds 0.77 electrons, and the two across it 0.89 each on average. These counts move charge from anions to cations, so they compare only between sites with like neighbours, and to about 0.03 electron. In our tests an imbalance of under 0.2 electron followed the gradient poorly.", "At Y1, Y2, Y3 and Ni, a coarser mesh of k-points may change the gradient by up to a quarter, or by 0.04 × 10²¹ V/m² where it is small.", "Where the asymmetry is near 1, Vzz's sign and axis say little.", "The remaining notes are on the crystal's structure and ground state.", "The magnetic order is undecided, since the lowest states are too close to rank with confidence. DFT often gives a metal weak moments that the real one lacks, so this one's may not be real."]}, "run_times": {"this_property": ["Our DFT code, r²SCAN single point with electric field gradients, 2 runs (28 atoms, spin-polarised): 77 s (96 k-points) and 3.2 min (225 k-points) on 16 vCPUs (AMD EPYC).", "Our DFT code, r²SCAN single point (28 atoms, 196 k-points, spin-polarised): 3.2 min on 16 vCPUs (AMD EPYC).", "Together these used 2.1 vCPU-hours."]}}